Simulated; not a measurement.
{"formula": "KGdHgS3", "space_group": "Cmcm", "property": "magnetic ground state among collinear orders", "method": {"name": "r²SCAN+rVV10", "program": "dft", "known_error": "On compounds whose moments are Gd's in our tests, it told rightly whether a magnet has a net moment or is an antiferromagnet in 74 of 88, and gave a net moment to 14 of the 68 antiferromagnets. Its competing phases and elements may have used any of our builds. Put on one zero, their energies agreed within 0.13 meV per atom in nine of ten, but about one magnetic run in fifty ended in another state."}, "notes": ["The moments are spins alone, and a site's is that within a sphere whose radius is about 0.4 of its atom's shortest bond.", "The values with spin–orbit coupling rest on a further run, with no atom moved and the spins started along c. All the others leave it out.", "The gap in r²SCAN+rVV10 is typically 20 to 30% too narrow, by our tests."], "caution": "Some of these results are doubtful; see the notes after them.", "values": {"magnetic_order": "antiferromagnetic", "kind_of_order_is_decided_in_this_method": true, "net_moment_μB_per_formula_unit": 0.0, "site_moments_μB": {"Gd": [6.96, -6.96]}, "with_spin_orbit": {"sizes_of_spin_moments_μB": {"Gd": 6.94}}, "without_it_on_the_same_k_points": {"sizes_of_spin_moments_μB": {"Gd": 6.96}}, "list_of_orders": [{"order": "the ground state's order (spins opposed in all of the Gd–Gd pairs at 4.11 Å, all at 5.35 Å and half at 7.32 Å)", "energy_meV_per_magnetic_atom": -2.0}, {"order": "spins opposed in all of the Gd–Gd pairs at 4.11 Å, half at 5.35 Å and half at 7.32 Å", "energy_meV_per_magnetic_atom": -1.7}, {"order": "spins opposed in all of the Gd–Gd pairs at 4.11 Å, none at 5.35 Å and half at 7.32 Å", "energy_meV_per_magnetic_atom": -1.5}, {"order": "spins opposed in none of the Gd–Gd pairs at 4.11 Å, all at 5.35 Å and all at 7.32 Å", "energy_meV_per_magnetic_atom": -0.7}, {"order": "parallel spins", "energy_meV_per_magnetic_atom": 0}]}, "structure": {"cell": {"a": 4.114, "b": 14.045, "c": 10.69}, "sites": [["K", "4c", 0, 0.2616, 0.25], ["Gd", "4a", 0, 0, 0], ["Hg", "4c", 0, 0.5526, 0.25], ["S", "4c", 0, 0.9342, 0.25], ["S", "8f", 0, 0.3688, 0.5445]], "relaxed_in": "r²SCAN+rVV10", "starting_structure": "a calculated one from the Alexandria database"}, "ground_state": {"method": "r²SCAN+rVV10", "program": "dft", "energy_above_hull_meV_per_atom": 58}, "notes_on_the_results": {"notes": ["By their coarse meshes of k-points, the list's energies can be several meV off.", "Spins are opposed in all of the Gd–Gd pairs at 4.11 Å and in all at 5.35 Å. The spins form alternating (112) layers, 3.2 Å apart. The pairs that S bridges at over 140° are Gd–S–Gd at 5.35 Å (142°), all opposed.", "This is the lowest state found from nine collinear starts. The list's distances and energies, per Gd, are from rougher runs with fewer k-points, on the structure relaxed from parallel spins. With the full k-points, and relaxed only where that promised a gain, this state lies 1.9 meV per Gd below parallel spins. Relaxing this order promised next to no gain, so its structure is the one to which the parallel start relaxed. The list leaves out further states, from −0.7 up."]}}